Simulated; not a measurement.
{"formula": "NaEuCu2F8", "space_group": "I422", "property": "magnetic ground state among collinear orders", "method": {"name": "r²SCAN", "program": "dft", "known_error": "On compounds whose moments are Eu's in our tests, it told rightly whether a magnet has a net moment or is an antiferromagnet in 40 of 65, gave a net moment to 25 of the 51 antiferromagnets, and gave moments to all 6 that have no magnetic order. Its competing phases and elements may have used any of our builds. Put on one zero, their energies agreed within 0.13 meV per atom in nine of ten, but about one magnetic run in fifty ended in another state."}, "notes": ["The moments are spins alone, and a site's is that within a sphere whose radius is about 0.4 of its atom's shortest bond.", "r²SCAN puts Eu's filled 4f levels too high, which narrows the gap of a compound of divalent Eu or closes it, and its volume can be 5% too small. It also binds trivalent Eu too weakly, by about 0.6 eV for each Eu atom beyond its usual error, in our test against measurement.", "Beside the open 4f shell of trivalent Ce, Eu or Yb, the gap in r²SCAN usually opens at the 4f levels, and was 4 to 8 times too narrow in our tests on five oxides."], "caution": "Some of these results are doubtful; see the notes after them.", "structure": {"cell": {"a": 5.397, "c": 10.355}, "sites": [["Na", "2a", 0, 0, 0], ["Eu", "2b", 0, 0, 0.5], ["Cu", "4d", 0, 0.5, 0.25], ["F", "16k", 0.1728, 0.3157, 0.6236]], "relaxed_in": "r²SCAN", "starting_structure": "a calculated one from the Materials Project"}, "values": {"magnetic_order": "ferromagnetic", "kind_of_order_is_decided_in_this_method": true, "net_moment_μB_per_formula_unit": 8.0, "magnetisation_T": 0.62, "site_moments_μB": {"Eu": 5.95, "Cu": 0.75, "F": 0.05}, "list_of_orders": [{"order": "parallel spins", "energy_meV_per_magnetic_atom": 0}, {"order": "spins opposed in half of the Cu–Cu pairs at 3.82 Å and half at 5.18 Å", "energy_meV_per_magnetic_atom": 1.9}, {"order": "spins opposed in none of the Cu–Cu pairs at 3.82 Å and all at 5.18 Å", "energy_meV_per_magnetic_atom": 3.8}, {"order": "spins opposed in half of the Cu–Cu pairs at 3.82 Å and none at 5.18 Å", "energy_meV_per_magnetic_atom": 3.9}, {"order": "spins opposed in all of the Cu–Cu pairs at 3.82 Å and none at 5.18 Å", "energy_meV_per_magnetic_atom": 4.3}, {"order": "Cu opposed to Eu", "energy_meV_per_magnetic_atom": 8.8}]}, "ground_state": {"method": "r²SCAN", "program": "dft", "energy_above_hull_meV_per_atom": 0}, "notes_on_the_results": {"notes": ["By their coarse meshes of k-points, the list's energies can be several meV off.", "Its Eu has a moment of about 6 μB, which marks it as trivalent, or nearly so. The real trivalent ion has no moment in its ground state, since its orbital moment, which is left out here, cancels its spin. r²SCAN also puts its one empty majority-spin 4f level at or just above the Fermi level, which closes any real gap or makes it far too narrow.", "This is the lowest state found from nine collinear starts. The list's distances and energies, per Eu or Cu atom, are from rougher runs with fewer k-points, on the structure relaxed from parallel spins. With the full k-points, and relaxed only where that promised a gain, the best other state lies 1.9 meV per Eu or Cu atom higher. The list leaves out further states, from +3.9 up."]}}